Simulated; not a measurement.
{"defect": "C in place of O", "place": "2.3 Å from the electrode's outer plane at interface 1", "stack": "amorphous HfO₂ between TiN(001) electrodes", "series": ["C in place of O, in a stack of amorphous HfO₂ between TiN(001) electrodes, by its depth", "Impurities in place of O at interface 1, in a stack of amorphous HfO₂ between TiN(001) electrodes, by the element", "C in place of O at the interface, for amorphous HfO₂ between electrodes, by the electrode"], "model": "The clean cell has 289 atoms and an area of 116 Å², with sides of 10.8 and 10.8 Å. It repeats the electrode and the oxide with no vacuum, so it's a shorted capacitor with two interfaces, whose outer planes of metal are 18.8 Å apart. The electrode is 5 atomic planes of rock-salt TiN(001). It has r²SCAN's lattice. The oxide has its exact formula, with no further oxygen for the electrode. So thin a glass lies partly in layers along the electrodes. The learned potential PET-MAD melted the oxide and cooled it over 19 ps to its bulk's density, with springs that kept the electrode whole and the layers from mixing. r²SCAN took the lowest of 3 such stacks, tried 14 local disturbances on it (none of the last round lowered it by over 0.06 eV), and relaxed its atoms and period. It is one model, and a real interface has many structures. A barrier comes from a straight line through the oxide's inner potentials, extended towards the metal, though in a glass they can bend. ", "method": "Plane-wave PAW DFT, with waves that fade out about a cutoff of 510 eV and end at 561, a shifted 2×2×1 k-mesh and 0.2 eV of Gaussian smearing, extrapolated to none. The meta-GGA r²SCAN relaxed all the atoms. The screened hybrid HSE06, the meta-GGA LAK and the GGA PBEsol are single points on its structures. Each functional's last run had a search for lower electronic states, and a free spin unless a note says otherwise. A hybrid gives the oxide the widest gap of these, and is the least suited to the metal. The learned potential PET-MAD relaxed 14 starts at this site. r²SCAN relaxed 3 of the resulting forms. Before r²SCAN's lowest form was chosen, another learned potential relaxed 64 distortions of the best so far, and r²SCAN relaxed 2 of the new forms that it gave. The lattice is the clean stack's. Every formation energy includes r²SCAN's step to a 4×4×1 mesh, which is −0.05 eV. The oxide's band edges are its bulk's in the same functional, lined up by the potential at its inner atoms. A glass's lie in the tails of its bands. The cell is neutral, so any charge on the defect comes from the electrodes, whose Fermi level sets it. Every value is for this cell's 8.6 × 10¹³ defects per cm², with no correction to a lone defect. Inside the oxide that density favours smaller charges, lowers a positive defect's levels and raises a negative one's. No value has vibrations or temperature.", "known_errors": "Against 10 measured barriers for electrons, in stacks with stoichiometric interfaces, HSE06 was 1.34 eV off on average (42% of their size), mostly too low. That failed our check, as it did no better between like cases than predicting no change. Against 8 measured barriers for electrons, in stacks with oxidised interfaces, HSE06 was 0.80 eV off on average (25% of their size), mostly too low. That failed our check, as it did no better between like cases than predicting no change. A defect's shift of the barrier had the measured sign in 9 of 9 cases in HSE06, as a median over sites, though 7 of those medians were under 0.1 eV. No formation energy or size of a shift was checked. Where this model's barriers differ from a real gate's, a defect inside the oxide can take another charge there, and its energy differs by about its charge times that. In r²SCAN, doubling the cell's area (at one k-point) lowered the formation energies of charged defects inside the oxide by 0.07 to 0.21 eV in HfO₂ (four cases, averaging 3.5% of their mean size) and by 0.4 to 0.5 eV in SiO₂ (three, 23%). It moved two in amorphous Al₂O₃ by −0.1 and +0.7 eV, the second of which had rebuilt the small cell's glass, and two at an interface by up to 0.06 eV. A harder search, from other random starts, agreed within 0.02 eV in 22 of 23 sampled cases, and lowered one O vacancy in a glass by 1.4 eV (23%). Both used only PET-MAD. Further starts from another learned potential lowered 5 of 50 cases by over 0.1 eV, by a median of 0.4 eV (19%) and up to 4.8, and the method says whether this case had those. No search annealed, so a lower form can still be missed, above all in a glass.", "notes": ["In r²SCAN Hf224 has left its site, 5.2 Å from the electrode's outer plane at interface 1, in the amorphous HfO₂, for a place 1.8 Å away and 6.1 Å from the electrode's outer plane at interface 1, in the amorphous HfO₂. So the values are of the defect together with that rearrangement.", "In r²SCAN the bonding also changed over 5 Å from the defect (16 bonds), which is particular to this model, and the bands' shifts include that dipole. Atoms there moved by up to 1.2 Å, so in another cell the energy could differ by half an eV or more.", "The barrier's shift is this form's, and not the defect's in general. In r²SCAN another form, in which no atom has left its site, is 2.15 eV higher, and at this cell's density shifts it by +0.23 eV instead of +0.44.", "In HSE06 the spins of far atoms differ from the clean stack's, which adds noise to that energy."], "conventions": "A formation energy exchanges atoms with graphite and O₂ molecules. A solid element has its r²SCAN structure and no spin. Edges and peaks count from the Fermi level, and the near atoms' places from the defect, with z rising through the oxide from interface 1 to 2. The barrier runs from the Fermi level to the oxide's conduction edge. The bands' shift fades towards a far electrode because the two are shorted. The barrier's shift follows that of the bands back to the nearer interface, and a positive one raises the electrode's effective work function. A peak is one in the density of Kohn–Sham states on the oxide's atoms near the defect, between −5 and +2.8 eV, and isn't a charge transition level. An orbital of both spins that lay wholly on those atoms would count as two states.", "the_site_in_the_clean_stack_in_r²SCAN": [{"atom": "O150", "bonds_angstrom": ["Hf 2.00", "Hf 2.00", "Ti 2.06"], "bader_charge": -1.31}], "electron_barrier_of_the_clean_interface_eV": {"HSE06": 1.32, "LAK": 1.04, "r²SCAN": 1.04, "PBEsol": 0.93}, "agreement_of_the_functionals": {"formation_energy": "the same sign in all, with a spread of 0.23 eV, or 5% of its mean size", "shift_of_the_barrier": "the same sign in all, with a spread of 0.10 eV, or 22% of its mean size"}, "relaxed_structure": {"r²SCAN": {"bonds_angstrom": {"C290": {"Hf281": 2.06, "Hf176": 2.09, "Ti117": 2.18, "Hf221": 2.2}}, "new_bonds_between_host_atoms_angstrom": {"O131–Hf175": 2.23, "O141–Hf224": 2.26, "O145–Hf277": 2.3, "O153–Hf189": 2.26, "O153–Hf224": 2.06, "Hf156–O264": 2.47, "Hf165–O241": 2.09, "Hf167–O236": 2.59, "Hf171–O215": 2.28, "O182–Hf189": 2.33, "Hf190–O223": 2.17, "Hf192–O276": 2.28, "O200–Hf221": 2.16, "O207–Hf219": 2.41, "O223–Hf224": 1.97, "Hf231–O250": 2.28, "Hf252–O280": 2.6}, "broken_bonds_angstrom": {"N120–Hf161": 3.02, "O148–Hf224": 3.69, "O153–Hf281": 3.86, "Hf156–O248": 3.23, "O163–Hf190": 3.01, "O182–Hf224": 3.71, "Hf189–O215": 3.52, "Hf199–O214": 2.88, "O200–Hf205": 2.91, "O200–Hf234": 3.12, "O201–Hf224": 3.8, "O215–Hf219": 3.42, "Hf221–O223": 3.99, "Hf221–O253": 3.64, "Hf231–O241": 2.95}, "largest_move_of_a_host_atom_angstrom": {"within 5 Å": 1.84, "beyond": 1.2}, "near_atoms_angstrom": {"C290": [0.0, 0.0, 0.0], "Hf281": [-2.02, -0.09], "Hf176": [-0.42, 2.04, -0.08], "Ti117": [0.1, 0.05, -2.18], "Hf221": [0.14, -0.02, 2.19], "O237": [1.97, 2.01], "O200": [0.99, -2.0, 1.99], "O193": [-2.41, 1.84, -0.35], "O158": [2.11, 0.54, 2.15], "N112": [0.54, -2.02, -2.24], "O216": [2.5, -1.75, -0.32], "N113": [-1.94, -0.34, -2.4], "N107": [-0.26, 2.15, -2.25], "O257": [1.75, 2.62, -0.19], "O289": [-1.53, -2.83, -0.16], "N106": [2.25, 0.5, -2.32], "O153": [-1.59, -0.81, 2.97]}}}, "other_minima_without_the_electronic_search": {"r²SCAN": [{"eV_higher": 2.15, "bonded_to": "two Hf and one Ti"}, {"eV_higher": 3.58, "bonded_to": "two Hf, one N and one Ti"}, {"eV_higher": 3.95, "bonded_to": "two Hf, one O and one Ti"}]}, "electrons": {"HSE06": {"oxide_edges_nearest_the_defect_in_the_clean_stack_eV": {"valence": -4.24, "conduction": 1.31}, "those_edges_as_the_layer_of_defects_shifts_them_eV": {"valence": -3.99, "conduction": 1.56}, "peaks_that_it_adds_in_that_gap": [{"eV": -3.04, "state": "filled", "states_on_the_near_atoms": 2.4, "mostly_on": ["C290", "Hf281"]}, {"eV": -1.87, "state": "filled", "states_on_the_near_atoms": 1.5, "mostly_on": ["C290"]}], "bader_electrons_gained_by_the_electrode": -0.83, "bader_charges": {"C290": -1.91, "Hf281": 2.41, "Hf176": 2.46, "Ti117": 1.89, "Hf221": 2.6}, "their_changes_from_the_clean_stack": {"Hf281": -0.35, "Hf176": -0.21, "Ti117": -0.08, "Hf221": -0.09}, "spin_on_the_near_atoms_muB": 0.24, "shift_of_the_oxide's_bands_eV_by_distance_from_that_interface": {"4 Å": 0.26, "12 Å": 0.43, "14 Å": 0.31}}, "LAK": {"oxide_edges_nearest_the_defect_in_the_clean_stack_eV": {"valence": -3.55, "conduction": 1.03}, "those_edges_as_the_layer_of_defects_shifts_them_eV": {"valence": -3.31, "conduction": 1.28}, "peaks_that_it_adds_in_that_gap": [{"eV": -2.64, "state": "filled", "states_on_the_near_atoms": 2.3, "mostly_on": ["C290", "Hf281"]}, {"eV": -1.59, "state": "filled", "states_on_the_near_atoms": 1.6, "mostly_on": ["C290"]}], "bader_electrons_gained_by_the_electrode": -0.86, "bader_charges": {"C290": -1.98, "Hf281": 2.45, "Hf176": 2.5, "Ti117": 1.92, "Hf221": 2.62}, "their_changes_from_the_clean_stack": {"Hf281": -0.3, "Hf176": -0.19, "Ti117": -0.06, "Hf221": -0.07}, "spin_on_the_near_atoms_muB": 0.0, "shift_of_the_oxide's_bands_eV_by_distance_from_that_interface": {"4 Å": 0.25, "7 Å": 0.45, "10 Å": 0.42, "12 Å": 0.41, "14 Å": 0.3}}, "r²SCAN": {"oxide_edges_nearest_the_defect_in_the_clean_stack_eV": {"valence": -3.41, "conduction": 1.04}, "those_edges_as_the_layer_of_defects_shifts_them_eV": {"valence": -3.17, "conduction": 1.28}, "peaks_that_it_adds_in_that_gap": [{"eV": -2.49, "state": "filled", "states_on_the_near_atoms": 2.4, "mostly_on": ["C290", "Hf281"]}, {"eV": -1.51, "state": "filled", "states_on_the_near_atoms": 1.5, "mostly_on": ["C290"]}], "bader_electrons_gained_by_the_electrode": -0.81, "bader_charges": {"C290": -1.87, "Hf281": 2.38, "Hf176": 2.42, "Ti117": 1.85, "Hf221": 2.56}, "their_changes_from_the_clean_stack": {"Hf281": -0.33, "Hf176": -0.21, "Ti117": -0.06, "Hf221": -0.08}, "spin_on_the_near_atoms_muB": 0.0, "shift_of_the_oxide's_bands_eV_by_distance_from_that_interface": {"4 Å": 0.24, "7 Å": 0.43, "10 Å": 0.41, "12 Å": 0.4, "14 Å": 0.29}}, "PBEsol": {"oxide_edges_nearest_the_defect_in_the_clean_stack_eV": {"valence": -2.97, "conduction": 0.92}, "those_edges_as_the_layer_of_defects_shifts_them_eV": {"valence": -2.75, "conduction": 1.14}, "peaks_that_it_adds_in_that_gap": [{"eV": -2.16, "state": "filled", "states_on_the_near_atoms": 2.3, "mostly_on": ["C290", "Hf281"]}, {"eV": -1.34, "state": "filled", "states_on_the_near_atoms": 1.4, "mostly_on": ["C290"]}], "bader_electrons_gained_by_the_electrode": -0.73, "bader_charges": {"C290": -1.74, "Hf281": 2.25, "Hf176": 2.3, "Ti117": 1.74, "Hf221": 2.44}, "their_changes_from_the_clean_stack": {"Hf281": -0.34, "Hf176": -0.21, "Ti117": -0.07, "Hf221": -0.09}, "spin_on_the_near_atoms_muB": 0.0, "shift_of_the_oxide's_bands_eV_by_distance_from_that_interface": {"4 Å": 0.22, "7 Å": 0.4, "10 Å": 0.36, "12 Å": 0.37, "14 Å": 0.26}}}, "run_times": ["search of the defect's forms with the learned potential PET-MAD (289 atoms): 172 s on 16 vCPUs (Intel Xeon).", "relaxation with r²SCAN, 6 runs (289 atoms): 139 to 977 s each on 16 vCPUs (AMD EPYC).", "single point with r²SCAN, 3 runs (289 atoms): 343 to 740 s each on 32 vCPUs (AMD EPYC).", "relaxations with a learned potential, and not DFT (289 atoms): 15 s on one shared H100.", "single point with r²SCAN (289 atoms): 54 s on one H100.", "relaxation with r²SCAN (289 atoms): 19 s on one H100.", "single point with HSE06 (289 atoms): 304 s on one H200.", "run in the DFT code that needed a larger machine (289 atoms): 3,037 s on 60 vCPUs (AMD EPYC).", "single point with HSE06 (289 atoms): 620 s on one H100.", "single point with LAK, 2 runs (289 atoms): 721 to 1,154 s each on 32 vCPUs (AMD EPYC).", "single point with PBEsol, 2 runs (289 atoms): 436 to 681 s each on 32 vCPUs (AMD EPYC)."]}